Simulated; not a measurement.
{"formula": "C5H5BClNO2", "space_group": "P2_1/c", "property": "spin–orbit splittings at the band edges", "method": {"name": "r²SCAN with spin–orbit coupling", "program": "dft", "known_error": "In our tests on 11 semiconductors with no atom heavier than tellurium, r²SCAN's split-off energies were typically 5% under the measured ones (in Carrier and Wei, arXiv:cond-mat/0403409), while its gaps are usually too narrow, and its spin splittings have had only one test against measurement (Sakano et al., arXiv:1205.3005)."}, "notes": ["The bands, and so the gap, were made self-consistent with spin–orbit coupling, with no atom moved.", "The crystal has an inversion, which with time reversal keeps every level twofold, so no band's spins are split.", "Coordinates of k are in the reciprocal axes of the conventional cell.", "The remaining notes are on the crystal's structure and ground state.", "In a crystal of molecules, the gap in r²SCAN+rVV10 was typically 35 to 45% narrower than by G₀W₀ in our tests."], "values": {"r²SCAN_gap_without_the_coupling_eV": 4.13, "r²SCAN_gap_with_the_coupling_eV": 4.13, "valence_top_at": "near k = (0.17, 0, 0.08)", "conduction_bottom_at": "near k = (0.5, 0.42, 0)", "valence_spin_splitting_meV": 0, "valence_spin_splitting_coefficient_α_eV_Å": 0, "conduction_spin_splitting_meV": 0, "conduction_spin_splitting_coefficient_α_eV_Å": 0}, "structure": {"cell": {"a": 8.897, "b": 7.044, "c": 12.808, "beta": 127.35}, "sites": [["C", "4e", 0.0354, 0.2465, 0.0901], ["C", "4e", 0.125, 0.1818, 0.4548], ["C", "4e", 0.143, 0.6924, 0.5215], ["C", "4e", 0.1726, 0.7084, 0.6412], ["C", "4e", 0.174, 0.1915, 0.5801], ["H", "4e", 0.0687, 0.2399, 0.1868], ["H", "4e", 0.1696, 0.6491, 0.3185], ["H", "4e", 0.3081, 0.6702, 0.7323], ["H", "4e", 0.3138, 0.1513, 0.6654], ["H", "4e", 0.4447, -0.0018, 0.8831], ["B", "4e", 0.3021, 0.6112, 0.5158], ["O", "4e", 0.2814, 0.595, 0.4013], ["O", "4e", 0.4641, 0.549, 0.6293], ["N", "4e", 0.0424, 0.7286, 0.1541], ["Cl", "4e", 0.2924, 0.1, 0.4367]], "relaxed_in": "r²SCAN+rVV10", "starting_structure": "a measured one from the Crystallography Open Database"}, "ground_state": {"method": "r²SCAN+rVV10", "program": "dft", "energy_above_hull_meV_per_atom": 311, "magnetic_order": "none"}, "notes_on_the_results": {"notes": ["Without the coupling, neither edge is a threefold level that lies clear of the other bands, so no split-off energy is given."]}, "run_times": {"this_property": ["r²SCAN single point, 2 runs (60 atoms): 7 s (18 k-points) and 22 s (72 k-points) on 16 vCPUs (Intel Xeon).", "r²SCAN single point with band energies, 3 runs (60 atoms, 18 k-points): from 20 s (bands at 45 k-points) to 28 s (bands at 39 k-points) on 16 vCPUs (Intel Xeon), summing to 72 s.", "r²SCAN+SOC single point with band energies (60 atoms, 18 k-points, with a search for the band edges over many further k-points): 40 s on 16 vCPUs (Intel Xeon).", "Together these used 38 vCPU-minutes."]}}